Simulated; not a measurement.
{"formula": "MnO2", "space_group": "Fd-3m", "property": "magnetic ordering temperature, exchange couplings and magnons", "method": {"name": "r²SCAN+U (U = 1.7 eV on Mn) fit to collinear orders' energies, with a classical Monte Carlo", "program": "The DFT code and UppASD 6.0.2", "known_error": "On oxides and fluorides with a U it was mostly too low, and came within a quarter of the measured ordering temperature for 7 of 9 in our first test but only 1 of 11 in a second, where it gave 0.1 to 2 times the measured one, and it was far too high for a ferromagnetic iodide."}, "notes": ["The couplings are from the energies of collinear orders, with the relaxed crystal held. 11 runs were made, in cells of up to 24 atoms. The k-meshes have 32 to 64 points.", "The magnons are from linear spin-wave theory without anisotropy.", "The Curie–Weiss temperature is much rougher than an ordering temperature, and can have the wrong sign where couplings compete.", "A coupling's neighbours are the number of such pairs that an atom of its first site has, on average.", "With the same couplings, quantum spins S would have mean-field and Curie–Weiss temperatures (S + 1)/S times as large as these classical ones.", "With a U the couplings and magnons may still be too strong. Classical spins order too low, which can hide that in the temperature.", "The remaining notes are on the crystal's structure and ground state.", "In our tests on oxides, the gap in r²SCAN with a U missed measured ones by 0.5 eV on average, and was about as often too wide as too narrow.", "r²SCAN+U can choose the wrong magnetic order, or give one to a crystal that really has none."], "caution": "The crystal's structure or ground state is in some doubt; see the notes after the results.", "values": {"curie_temperature_K": 45, "mean_field_temperature_K": 93, "curie_weiss_temperature_K": 93, "model_keeps_the_order": true, "magnon_bandwidth_meV": 30, "spin_wave_stiffness_meV_Å2": 5.6, "exchange_stiffness_pJ_per_m": 0.21, "mean_spins_with_what_they_induce_μB": {"Mn": 3.0}, "chief_couplings": [{"pair": "Mn–Mn", "distance_Å": 2.85, "neighbours": 6, "J_meV": 4.75}, {"pair": "Mn–Mn", "distance_Å": 4.94, "neighbours": 12, "J_meV": 0.4}, {"pair": "Mn–Mn", "distance_Å": 5.71, "neighbours": 6, "J_meV": -1.58}, {"pair": "Mn–Mn", "distance_Å": 5.71, "neighbours": 6, "J_meV": -0.09}, {"pair": "Mn–Mn", "distance_Å": 6.38, "neighbours": 12, "J_meV": 0.05}]}, "measured": ["Measured: Curie-Weiss temperature -104 K (λ (spinel type), Li removed by acid leaching)."], "structure": {"origin_choice": 2, "cell": {"a": 8.07}, "sites": [["Mn", "16c", 0, 0, 0], ["O", "32e", 0.2356, 0.2356, 0.2356]], "relaxed_in": "r²SCAN+U (U = 1.7 eV on Mn)", "starting_structure": "a calculated one from the Materials Project"}, "ground_state": {"method": "r²SCAN+U", "program": "dft", "energy_above_hull_meV_per_atom": 67, "magnetic_order": "ferromagnetic"}, "notes_on_the_results": {"notes": ["They are fitted to E = −Σ J e·e over pairs of unit vectors, so a positive J favours parallel spins. There are 5 couplings, out to 6.4 Å, which take in those of longer bonds. The fit misses the energies by 0.11 meV per spin, where those energies span 23 meV per spin.", "All of one atom's couplings add up to: Mn +24.0 meV.", "In the model this order is stable against every small turn, so no spiral, canting or other order lies lower.", "The remaining notes are on the crystal's structure and ground state.", "The crystal lies 67 meV per atom above another structure of this formula, a measured one (COD 1514234) in space group P4_2/mnm.", "The gap depends on the magnetic order: on the k-points of the final runs in r²SCAN+U, an order with opposed spins at +4.6 meV per Mn has a gap about 0.4 eV wider than the given order's."]}, "run_times": {"this_property": ["r²SCAN+U single point, 11 runs (spin-polarised): from 7 s (12 atoms, 4×4×4 k-mesh) to 23 s (24 atoms, 32 k-points) on 4 vCPUs (AMD EPYC), summing to 2.8 min.", "UppASD, classical Heisenberg Monte Carlo temperature scan with the model's ground state and spin waves (4 spins and 84 couplings per cell, supercells of some thousands of spins): 45 s on 16 vCPUs (AMD EPYC).", "Together these used 23 vCPU-minutes."]}}